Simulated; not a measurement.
{"formula": "La3ZrAl8", "space_group": "R3m", "property": "relaxed structure and formation energy", "method": {"name": "r²SCAN", "program": "dft", "known_error": "On alloys and other crystals with few anions or none in our tests, it missed measured formation enthalpies by 0.05 eV per atom and volumes by 1.5% on average. Its competing phases and elements may have used any of our builds. Put on one zero, their energies agreed within 0.13 meV per atom in nine of ten, but about one magnetic run in fifty ended in another state."}, "notes": ["A learned potential took the relaxation's first steps, and DFT finished it. No distortion of lower symmetry was looked for, except any that an order of spins or orbitals brings, so the crystal may be unstable against one.", "The hull is built from a list of measured and predicted phases of these elements, in the same method. Most of those were relaxed by a learned potential and then loosely by DFT, which in a few left the potential's cell as it was.", "In our tests the cohesive energies of 22 transition metals missed by 0.4 eV per atom on average, and a compound carries its elements' errors in proportion.", "The states at the Fermi level are averaged over about 0.1 eV.", "A label such as La1 counts that element's sites, in the structure's order.", "The formation energy is relative to double hcp La, ω-Zr (lower in r²SCAN than its usual form) and fcc Al.", "Our list of phases has no other structure of this formula, so none was compared."], "structure": {"cell": {"a": 5.638, "c": 27.735}, "sites": [["La", "3a", 0, 0, 0], ["La", "3a", 0, 0, 0.1248], ["La", "3a", 0, 0, 0.4982], ["Zr", "3a", 0, 0, 0.6245], ["Al", "3a", 0, 0, 0.3113], ["Al", "3a", 0, 0, 0.8127], ["Al", "9b", 0.1657, 0.8343, 0.8983], ["Al", "9b", 0.168, 0.832, 0.3917]], "relaxed_in": "r²SCAN", "before_relaxation": {"source": "a guess, made by putting other elements into a known structure and scaling its cell", "space_group": "R3m", "cell": {"a": 5.622, "c": 27.598}, "sites": [["La", "3a", 0, 0, 0], ["La", "3a", 0, 0, 0.1256], ["La", "3a", 0, 0, 0.5014], ["Zr", "3a", 0, 0, 0.6257], ["Al", "3a", 0, 0, 0.3129], ["Al", "3a", 0, 0, 0.8132], ["Al", "9b", 0.1664, 0.8336, 0.8981], ["Al", "9b", 0.1674, 0.8326, 0.3948]]}}, "values": {"formation_energy_eV_per_atom": -0.49, "energy_above_hull_meV_per_atom": 67, "cohesive_energy_eV_per_atom": 4.34, "band_gap_eV": 0.0, "states_at_fermi_level_per_eV_per_atom": 0.51, "unenhanced_sommerfeld_coefficient_mJ_per_K2_per_mol_of_atoms": 1.2, "density_g_per_cm3": 4.72, "volume_Å3_per_atom": 21.21, "magnetic_order": "none", "dimensions_of_bonding": 3, "is_polar": true, "nearest_neighbours_Å": {"Al–Al": 2.75, "Zr–Al": 3.22, "La–Al": 3.25}, "neighbours": {"La1": "12 Al (9 at 3.25 and 3 at 3.31 Å), 3 Zr at 3.46 Å and 1 La at 3.46 Å", "La2": "12 Al (3 at 3.31, 6 at 3.37 and 3 at 3.39 Å) and 4 La (3 at 3.44 and 1 at 3.46 Å)", "La3": "12 Al (3 at 3.30, 6 at 3.37 and 3 at 3.38 Å), 3 La at 3.44 Å and 1 Zr at 3.50 Å", "Zr": "12 Al (3 at 3.22, 6 at 3.27 and 3 at 3.30 Å) and 4 La (3 at 3.46 and 1 at 3.50 Å)", "Al1": "6 Al (3 at 2.75 and 3 at 2.77 Å), 3 Zr at 3.30 Å and 3 La at 3.31 Å [icosahedron]", "Al2": "6 Al (3 at 2.87 and 3 at 2.92 Å) and 6 La (3 at 3.30 and 3 at 3.31 Å) [icosahedron]", "Al3": "6 Al at 2.75 to 2.87 Å, 4 La (1 at 3.25, 2 at 3.37 and 1 at 3.39 Å) and 2 Zr at 3.27 Å [icosahedron]", "Al4": "6 Al at 2.77 to 2.92 Å, 1 Zr at 3.22 Å and 5 La (2 at 3.25, 2 at 3.37 and 1 at 3.38 Å) [icosahedron]"}, "lowest_mixture_of_other_formulas": [{"formula": "LaAl2", "space_group": "Fd-3m", "share_of_atoms": 0.75, "formation_energy_eV_per_atom": -0.541, "structure_is_from": "the Materials Project"}, {"formula": "ZrAl2", "space_group": "P6_3/mmc", "share_of_atoms": 0.25, "formation_energy_eV_per_atom": -0.607, "structure_is_from": "the Materials Project"}], "energy_above_that_mixture_meV_per_atom": 67}, "notes_on_the_results": {"notes": ["No lower state came from starting with parallel or opposed spins."]}, "run_times": {"relaxation_and_ground_state": ["The learned potential PET-MAD, first guess at the structure, which DFT may not use (12 atoms): 16 s on 4 vCPUs (AMD EPYC).", "r²SCAN single point, 7 runs (12 atoms): from 12 s (196 k-points, light settings) to 32 s (196 k-points, spin-polarised, light settings) on 4 vCPUs (AMD EPYC), summing to 2.5 min.", "r²SCAN single point, 3 runs (24 atoms, spin-polarised, light settings): from 13 s (98 k-points) to 25 s (100 k-points) on 16 vCPUs (AMD EPYC), summing to 59 s.", "r²SCAN relaxation (12 atoms, 196 k-points, 5 steps): 10 s on 16 vCPUs (AMD EPYC).", "r²SCAN single point with band energies (12 atoms, 196 k-points, bands at 98 k-points): 15 s on 16 vCPUs (AMD EPYC).", "Together these used 33 vCPU-minutes."]}}